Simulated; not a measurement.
{"formula": "C2H5N5", "space_group": "P2_1/c", "property": "electric field gradients and quadrupole couplings", "method": {"name": "r²SCAN+rVV10", "program": "dft", "known_error": "In our tests on 74 crystals, 83 quadrupole couplings of various elements lay typically 10% from the measured ones, and within 25% four times in five, though small ones can be far off."}, "notes": ["The gradients are for atoms at rest. Vzz is the tensor's principal value of largest size. A coupling is the size of eQVzz/h, for the isotope's tabulated quadrupole moment Q (Stone, IAEA, INDC(NDS)-0833, 2021). A site's number counts its element's sites in the structure's order.", "Our tests had no ²H, and no ¹⁴N in a molecule. Where water or a CH₃, NH₃ or NH₄ group turns, a measured coupling is an average, and can be far smaller.", "The remaining notes are on the crystal's structure and ground state.", "In a crystal of molecules, the gap in r²SCAN+rVV10 was typically 35 to 45% narrower than by G₀W₀ in our tests."], "caution": "Some of these results are doubtful; see the notes after them.", "structure": {"cell": {"a": 6.045, "b": 5.911, "c": 12.276, "beta": 114.71}, "sites": [["C", "4e", 0.1336, 0.1877, 0.1535], ["C", "4e", 0.1607, 0.0604, 0.9047], ["H", "4e", 0.1509, 0.5323, 0.1632], ["H", "4e", 0.2507, 0.5659, 0.0079], ["H", "4e", 0.2877, 0.5722, 0.8804], ["H", "4e", 0.3418, 0.1325, 0.9456], ["H", "4e", 0.4282, 0.1046, 0.7212], ["N", "4e", 0.042, 0.6709, 0.6499], ["N", "4e", 0.1142, 0.6648, 0.4051], ["N", "4e", 0.2325, 0.5143, 0.6885], ["N", "4e", 0.2471, 0.1123, 0.6637], ["N", "4e", 0.2905, 0.6666, 0.9507]], "relaxed_in": "r²SCAN+rVV10", "starting_structure": "a measured one from the Crystallography Open Database"}, "values": {"sites": {"C1": {"Vzz_1e21_V_per_m2": -1.69, "asymmetry": 0.3}, "C2": {"Vzz_1e21_V_per_m2": -2.4, "asymmetry": 0.04}, "H1": {"Vzz_1e21_V_per_m2": 2.69, "asymmetry": 0.21, "isotope": "2H", "quadrupole_coupling_size_MHz": 0.186, "highest_NQR_line_MHz": 0.149}, "H2": {"Vzz_1e21_V_per_m2": 3.2, "asymmetry": 0.19, "isotope": "2H", "quadrupole_coupling_size_MHz": 0.221, "highest_NQR_line_MHz": 0.176}, "H3": {"Vzz_1e21_V_per_m2": 3.29, "asymmetry": 0.19, "isotope": "2H", "quadrupole_coupling_size_MHz": 0.227, "highest_NQR_line_MHz": 0.181}, "H4": {"Vzz_1e21_V_per_m2": 2.68, "asymmetry": 0.11, "isotope": "2H", "quadrupole_coupling_size_MHz": 0.185, "highest_NQR_line_MHz": 0.144}, "H5": {"Vzz_1e21_V_per_m2": 2.9, "asymmetry": 0.18, "isotope": "2H", "quadrupole_coupling_size_MHz": 0.201, "highest_NQR_line_MHz": 0.16}, "N1": {"Vzz_1e21_V_per_m2": -7.86, "asymmetry": 0.78, "Vzz_axis": "at 38° to its shortest bond (to C)", "isotope": "14N", "quadrupole_coupling_size_MHz": 3.89, "highest_NQR_line_MHz": 3.67}, "N2": {"Vzz_1e21_V_per_m2": -8.76, "asymmetry": 0.57, "Vzz_axis": "at 88° to its shortest bond (to C)", "isotope": "14N", "quadrupole_coupling_size_MHz": 4.33, "highest_NQR_line_MHz": 3.86}, "N3": {"Vzz_1e21_V_per_m2": 7.97, "asymmetry": 0.54, "Vzz_axis": "at 50° to its shortest bond (to C)", "isotope": "14N", "quadrupole_coupling_size_MHz": 3.94, "highest_NQR_line_MHz": 3.49}, "N4": {"Vzz_1e21_V_per_m2": -7.45, "asymmetry": 0.54, "Vzz_axis": "along c", "isotope": "14N", "quadrupole_coupling_size_MHz": 3.68, "highest_NQR_line_MHz": 3.26}, "N5": {"Vzz_1e21_V_per_m2": -12.1, "asymmetry": 0.84, "Vzz_axis": "at 65° to the line to its nearest atom, an H", "isotope": "14N", "quadrupole_coupling_size_MHz": 5.98, "highest_NQR_line_MHz": 5.75}}}, "ground_state": {"method": "r²SCAN+rVV10", "program": "dft", "energy_above_hull_meV_per_atom": 218, "magnetic_order": "none"}, "notes_on_the_results": {"notes": ["By Löwdin's projections, N2's p orbital along the axis of Vzz holds 1.53 electrons, and the two across it 1.14 each on average; N3's p orbital along the axis of Vzz holds 1.00 electrons, and the two across it 1.44 each on average; N5's p orbital along the axis of Vzz holds 1.79 electrons, and the two across it 1.17 each on average. These counts move charge from anions to cations, so they compare only between sites with like neighbours, and to about 0.03 electron. In our tests such counts followed large changes of a gradient, but not always those of about 10%.", "Where the asymmetry is near 1, Vzz's sign and axis say little.", "The remaining notes are on the crystal's structure and ground state.", "Another structure of this formula, a measured one (COD 2017503) in space group P3_1, made of separate C₂H₅N₅ molecules whose atoms are bonded differently, lies 12 meV per atom below the crystal."]}, "run_times": {"this_property": ["r²SCAN+rVV10 single point with electric field gradients (48 atoms, 100 k-points): 13 s on 16 vCPUs (Intel Xeon).", "r²SCAN+rVV10 single point (48 atoms, 100 k-points): 29 s on 16 vCPUs (Intel Xeon).", "Together these used 11 vCPU-minutes."]}}